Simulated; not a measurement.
{"formula": "YAcW2N6", "space_group": "C2/c", "property": "effective masses", "method": {"name": "r²SCAN without spin–orbit coupling or phonons, as the bare bands' conductivity masses, averaged over each edge's carriers at 300 K", "program": "The DFT code and BoltzTraP2 26.3.1", "known_error": "In our tests against HSE06 with spin–orbit coupling, r²SCAN's mean masses were 8% off for the electrons of 12 semiconductors and 13% off for the holes of nine, which were mostly too light."}, "notes": ["A carrier's mass is the harmonic mean over directions.", "The distance to the next band is the least at one k-point, among the states within 0.1 eV of the edge.", "Coordinates of k are in the reciprocal axes of the conventional cell.", "The remaining notes are on the crystal's structure and ground state.", "The gap in r²SCAN is typically 20 to 30% too narrow, by our tests."], "structure": {"cell": {"a": 10.734, "b": 10.036, "c": 6.149, "beta": 106.6}, "sites": [["Y", "4e", 0, 0.0883, 0.25], ["Ac", "4e", 0, 0.6897, 0.25], ["W", "8f", 0.2128, 0.4098, 0.2759], ["N", "8f", 0.1088, 0.0986, 0.638], ["N", "8f", 0.1415, 0.2516, 0.1792], ["N", "8f", 0.1477, 0.4807, 0.5141]], "relaxed_in": "r²SCAN", "starting_structure": "a calculated one from the Alexandria database"}, "values": {"electron_mass_mₑ": 2.7, "electron_masses_by_direction_mₑ": {"at 24° from c": 1.9, "along b": 3.3, "at 7° from [101]": 3.5}, "electron_density_of_states_mass_mₑ": 3.9, "effective_density_of_conduction_states_at_300_K_per_cm3": 1.9e+20, "conduction_bottom_at": "near k = (0.15, 0, −0.37)", "distance_to_the_next_conduction_band_eV": 0.0, "hole_mass_mₑ": 1.4, "hole_masses_by_direction_mₑ": {"at 22° from [10−1]": 0.8, "along b": 1.7, "at 10° from [101]": 3.6}, "hole_density_of_states_mass_mₑ": 1.5, "effective_density_of_valence_states_at_300_K_per_cm3": 4.5e+19, "valence_top_at": "Γ", "distance_to_the_next_valence_band_eV": 0.22}, "ground_state": {"method": "r²SCAN", "program": "dft", "energy_above_hull_meV_per_atom": 0, "magnetic_order": "none"}, "run_times": {"this_property": ["r²SCAN single point with band energies, 6 runs (20 atoms, 36 k-points): from 6 s (bands at 42 k-points) to 78 s (bands at 320 k-points) on 16 vCPUs, summing to 3.7 min.", "r²SCAN single point with band energies (20 atoms, 36 k-points, bands at 1 k-point): 26 s on 4 vCPUs (Intel Xeon).", "BoltzTraP2, band interpolation and Boltzmann transport (20 atoms, 8 bands, 599 irreducible k-points): 22 s on 4 vCPUs (Intel Xeon).", "Together these used 62 vCPU-minutes."]}}